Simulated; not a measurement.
{"formula": "SmTe", "space_group": "Fm-3m", "property": "the thermal expansion, the Grüneisen parameter, and the volume and bulk modulus when warm", "method": {"name": "quasi-harmonic phonons, starting from the crystal as relaxed in r²SCAN+rVV10", "program": "The DFT code; the learned potential PET-OMat; the learned potential PET-MAD", "settings": {"functional": "r2SCAN", "axes": false}, "run_in": "r²SCAN+rVV10", "in_general": "Phonons at a few wavevectors are calculated with the crystal pulled and pushed, after relaxing it in the chosen functional. Grüneisen's relation gives the expansion, at the volume of 0 K. Further anharmonicity and magnetic disorder are left out. For 50 simple crystals at 300 K, PBEsol and r²SCAN were typically 5–10% off measurement, and one time in ten a quarter off (Adachi, 2009; Corruccini and Gniewek, 1961; others). The DFT code gives the forces and stresses. Our own scripts take the compliance and the phonons by finite differences, and sum over the modes. Learned potentials, on structures that they relaxed, usually guide the choice of wavevectors and swelling.", "caveats": ["Here the full approximation takes each frequency as a straight line in the strain. In our test on seven cubic crystals, a fifth to a third of its rise over the first-order value came from that simplification.", "Our PAW files hold the 4f electrons of Sm in the core, as those of a trivalent ion, so its 4f moments and levels are left out unless a method treats that shell by name. The crystal may really hold Sm²⁺, and values for the trivalent ion would then be far off through no fault of the functionals."]}, "caution": "Some of these results are doubtful; see the notes after them.", "values": {"mean_linear_thermal_expansion_at_300_K_by_r²SCAN+rVV10_in_10⁻⁶/K": null, "mean_linear_thermal_expansion_from_300_to_1000_K_by_r²SCAN+rVV10_in_10⁻⁶/K": null, "mean_Grüneisen_parameter_at_300_K_by_r²SCAN+rVV10": null, "thermal_pressure_coefficient_at_300_K_by_r²SCAN+rVV10_in_MPa/K": null, "Reuss_bulk_modulus_at_300_K_by_r²SCAN+rVV10_in_GPa": null, "heat_capacity_at_constant_pressure_at_300_K_by_r²SCAN+rVV10_in_J/(K·mol_of_atoms)": null, "volume_at_300_K_with_vibrations_by_r²SCAN+rVV10_in_Å³_per_atom": null, "mean_linear_thermal_expansion_at_300_K_in_the_full_quasi-harmonic_approximation_by_r²SCAN+rVV10_in_10⁻⁶/K": null, "share_of_the_positive_part_of_the_expansion_at_300_K_that_modes_with_a_negative_Grüneisen_parameter_cancel_by_r²SCAN+rVV10_in_%": null}, "structure": {"cell": {"a": 6.241}, "sites": [["Sm", "4a", 0, 0, 0], ["Te", "4b", 0.5, 0.5, 0.5]], "relaxed_in": "r²SCAN+rVV10", "starting_structure": "a measured one from the Crystallography Open Database"}, "notes_on_the_results": {"notes": ["Thermal expansion, quasi-harmonic to first order, in the DFT code with r²SCAN+rVV10. The expansion isn't settled, since its modes vary too much over the zone: a set of wavevectors and a finer one give mean linear coefficients of 14.1 and 11.7 × 10⁻⁶/K. The numbers that follow may be far off, and aren't counted as results. The phonons are frozen waves at 6 special wavevectors, in supercells of up to 12 atoms, with the crystal pulled and pushed by up to 0.8%. As a check, a set that samples the zone more coarsely (2 special wavevectors, in supercells of up to 8 atoms) gives a mean coefficient of 14.1 × 10⁻⁶/K and a mean Grüneisen parameter of 2.09. Both sets were chosen from the lattice alone, since none of the learned potentials could guide the choice.", "At 300 K the mean linear coefficient is 11.7 × 10⁻⁶/K. The mean coefficient is 11.3 at 200 K, 11.8 at 400 K, 11.9 at 500 K, 12.1 at 700 K, 12.3 at 1000 K and 12.4 at 1300 K, and averages 12.0 from 300 to 1000 K. The modes and the stiffness are kept as at 0 K, so a real crystal's coefficient usually rises further when hot. At 100 K these wavevectors give 9.6, which may be far off, since they stand poorly for the lowest modes.", "At 300 K the coefficient is the mean Grüneisen parameter, 1.73, times the heat capacity, 1.35 J/(K cm³), over three times the bulk modulus, 66.8 GPa by Reuss's bound, all at the volume that zero-point motion gives at 0 K. The first two multiply to the thermal pressure coefficient, by which the pressure rises at fixed volume: 2.34 MPa/K. The full quasi-harmonic approximation, which lets the crystal soften as it swells, gives 12.7 × 10⁻⁶/K, which is no surer. Here the full approximation takes each frequency as a straight line in the strain. In our test on seven cubic crystals, a fifth to a third of its rise over the first-order value came from that simplification.", "The lowest third of the modes, at 45 cm⁻¹ on average and with 69% of their kinetic energy on Sm, have a Grüneisen parameter of 1.25, and add 2.8 × 10⁻⁶/K to the mean coefficient. For the middle third (105 cm⁻¹, 51% on Sm) those are 2.01 and 4.4, and for the highest (144 cm⁻¹, 70% on Te) 1.97 and 4.3. In the coarser set of wavevectors the parameters differ from these by up to 1.17, and the frequencies by up to 15%. The electrons add 0.1 × 10⁻⁶/K to the mean coefficient. Modes with a negative Grüneisen parameter cancel 7% of what the rest adds. In the coarser set that share is 0%.", "Zero-point motion changes the static crystal's volume by +0.28%, and warming to 300 K by a further +0.82%, which makes 30.72 Å³ per atom. That takes the bulk modulus from the static crystal's 67.5 GPa to 64.7. The heat capacity at 300 K is 24.8 J/(K·mol of atoms) at constant volume, and 25.2 at constant pressure. Of each, 0.4 is the electrons'.", "The calculated modes' frequencies follow, in cm⁻¹ at the volume of 0 K, with each one's Grüneisen parameter under an even pressure in brackets. At q = (1/3, 0, 0), which stands for 7.4% of the zone: 2 × 20 (−0.66), 73 (2.40), 135 (1.78), 2 × 152 (2.03). At q = (2/3, 1/3, 1/3), which stands for 29.6% of the zone: 46 (4.54), 73 (1.99), 74 (2.13), 134 (1.92), 136 (1.88), 139 (1.79). At q = (1/3, 1/3, 0), which stands for 14.8% of the zone: 28 (−0.64), 71 (2.28), 77 (2.20), 136 (1.81), 136 (1.78), 150 (2.06). At X, which stands for 3.7% of the zone: 18 (−4.07), 2 × 37 (−0.02), 2 × 150 (2.13), 151 (2.20). At q = (2/3, 1/3, 0), which stands for 29.6% of the zone: 37 (−0.44), 55 (3.27), 74 (2.18), 135 (1.90), 139 (1.84), 151 (2.12). At q = (1, 1/3, 0), which stands for 14.8% of the zone: 28 (−1.73), 36 (−0.40), 65 (2.67), 136 (1.86), 149 (2.16), 150 (2.20). Here q is in the reciprocal axes of the conventional cell.", "In DFT the crystal is stable at the wavevectors that were calculated, at the volume that it has at rest. The electrons are smeared by 0.25 eV, which can hide an instability that comes from states near the Fermi level. But in the learned potential PET-OMat, which relaxes the structure in place of DFT, the crystal has an imaginary mode of 19i cm⁻¹ at rest or under a slight strain. None of the distortions that DFT tried, frozen in with nothing relaxed, lowers its energy noticeably. If it has a very soft mode after all, DFT's wavevectors miss what that adds. Left out are defects, melting and other changes of phase, and any anharmonicity beyond the modes' shift with strain. Sm keeps one valence at every temperature here, though in some real metals that changes, and the volume with it."]}, "run_times": {"this_calculation": ["The learned potential PET-OMat, relaxation, and quasi-harmonic phonons in supercells (2-atom unit cell): 21 s on 4 vCPUs (AMD EPYC).", "The learned potential PET-OMat, search for soft phonons and shears in small supercells, with nothing relaxed (2-atom unit cell, 11 irreducible q-points): 14 s on 4 vCPUs (AMD EPYC).", "The learned potential PET-MAD, search for soft phonons and shears in small supercells, with nothing relaxed (2-atom unit cell, 11 irreducible q-points): 19 s on 4 vCPUs (AMD EPYC).", "r²SCAN+rVV10 single point, 19 runs: from 7 s (2 atoms, 15×15×15 k-mesh) to 42 s (4 atoms, 216 k-points) on 4 vCPUs (AMD EPYC), summing to 6.5 min.", "r²SCAN+rVV10 single point, 21 runs: from 12 s (8 atoms, 392 k-points) to 99 s (12 atoms, 72 k-points) on 16 vCPUs (AMD EPYC), summing to 21 min.", "Together these used 6.1 vCPU-hours."]}}